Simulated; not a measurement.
{"film": "Ni2Si", "face": "δ-Ni₂Si(100)", "precursor": "Ni(EtCp)2", "co_reactants": ["SiH4"], "abbreviations": {"EtCpH": "1-ethylcyclopentadiene, C7H10", "EtCp": "ethylcyclopentadienyl, C7H9"}, "about": "A calculated cycle of thermal atomic layer deposition (ALD), in growth on one face of the film itself, so it says nothing of nucleation on another material. Its values are calculated, and use a measurement only where they say so. The precursor and the process may never have been tried, and volatility wasn't calculated. * marks an adsorbed species, (g) a gas and (s) a solid. Formulas show which atoms are joined, and no multiple bonds.", "caveat": "In rev-vdW-DF2's tests of this slab with Cl, CO and an adatom, a finer k-mesh than the energies' moved an energy of adsorption by up to 0.007 eV (0.5%), a wider cell (where the site was the same) by 0.009 eV (0.7%), and more held layers by 0.07 eV (5.0%), where the percentages are of those energies' mean size. The film is taken to be this form of the crystal, though it may grow in another, or be amorphous.", "series": ["Thermal ALD on δ-Ni₂Si(100) with SiH4, in which the metal's precursor changes", "Thermal ALD on δ-Ni₂Si(100) from Ni(EtCp)2, in which the co-reactant changes", "Thermal ALD from Ni(EtCp)2 and SiH4, in which the film or its face changes"], "conditions": "Ni(EtCp)2 at 10 Pa for 2 s, then SiH4 at 100 Pa for 10 s, each followed by 5 s in vacuum.", "method": {"slab": "The slab was cut from the crystal at rev-vdW-DF2's lattice (a = 5.016, b = 3.715, c = 7.040 Å), and is 6.9 Å thick, with its lowest 44% of atoms held and Ni outermost. In rev-vdW-DF2 it had the lowest surface energy, by only 1 to 3%, of 57 endings of 9 low-index faces that aren't polar, each in its smallest cell, at chemical potentials midway between those of the film's equilibria with its two neighbouring solids.", "dft": "Plane-wave PAW DFT in our DFT code. Each adsorbed fragment and each step was calculated alone on a slab about 11 to 14 Å wide. Learned potentials proposed poses and paths, and rev-vdW-DF2 gave the structures and the adsorbates' harmonic vibrations. r²SCAN+rVV10, optB88-vdW and RPBE are single points on those. optB88-vdW is close kin to rev-vdW-DF2, so their agreement shows little. RPBE has no dispersion, and can leave a molecule unbound on those structures, which acts as a false barrier to its landing, so its kinetics means little for bulky precursors.", "network": "The steps were listed by rule: the loss of each ligand, the scissions of small fragments, chosen transfers of H and of ligands, and the ways to volatile products. A step outside that list may be faster. A metal complex or silane that any of our cycles doses is taken only in the pose in which it lands, even where a step makes it on the face. Some have a form that is lower by 0.2 to about 2 eV, so such a step can be far too slow. A larger ligand breaks down only by the one or two routes that a rough search with the learned potential PET-MAD found easiest, and takes H in one order. That choice matters: for one Ru precursor, adding other cycles' carbon fragments cut the growth 7 to 600 times, and the precursor's own deposition thousands of times.", "rates": "Harmonic transition-state theory, on the adsorbates' own modes less a saddle's lowest, with those under 50 cm⁻¹ raised to that, and ideal gases with their full entropy. There's no tunnelling, and equivalent paths count once. Diffusion and a molecule's landing in its adsorbed state are assumed to have no barrier. An atom joins or leaves a solid, with no barrier, as a bare adatom. On a flat face a lone one usually lies well above the solid, so the last ligand may leave more easily at a real step or island. A metal atom can also do so with one of the face's O, as at a kink, and in a further run with one halogen. Either can give etching, which may or may not be real. Where DFT's layers of a compound film's own elements, or of Al or Zn, gather into islands, atoms also pass straight between those and the solids, which can speed etching as well as growth, though a step's values are a lone adatom's. Other atoms first have to leave theirs.", "simulation": "Our own mean-field rate equations, with 15 sites a nm² and nothing fitted to measurements, ran from the clean face for up to 100 cycles. Residues can go on building up for thousands, so even a growth that isn't marked as still changing may later fall, or stop. By-products never return, one with a metal, Si or B but no C or H leaves no faster than its vapour pressure in that functional allows (where it isn't also a reactant, and the calculated solids and 100 Pa of O2 can make it up; RPBE's is often many powers of ten above the others', and can give false etching), and the face keeps its structure. In a cycle, residues stay on top and block the face, and a solid that their chemical potentials favour is only noted. The precursor was also run by itself, on the steps that all its cycles on this face share, and once more with its metal's carbides, nitrides, oxides and phosphides free to grow and one atomic layer of the film within reach. Any carbon of its own can also become graphite, with no barrier, in a third such run, and in no other. In those three its own O, and its N except on a nitride, are crowded as its other fragments are. No other solid has a surface of its own, so the model can miss the growth of an oxide that ends a real window. The cycles ended sooner only where they repeated exactly, or were very slow to integrate. Any others are marked as still changing if their deposit varied by over 5% plus 0.005 atoms a nm² in the last 30, unless they swing. A swing's mean can depend on the time steps. The metal and each calculated compound of the film's two elements can grow, with no barrier to nucleation or to mixing, though a bare metal atom reaches a compound only through its pure solid, and one atomic layer of the earlier film can react in each cycle, or in the whole of a reactant's run by itself. Many windows rest on that depth. Si or B that nothing takes up stays adsorbed, so its dose limits itself by assumption. Bare foreign adatoms that are under 1e-20 a site name no solid, unless the face also holds islands of them, or bare carbon chains.", "crowding": "A fragment's binding weakens as in DFT's layers of it, or of one with the same two or more atoms other than H, and steeply beyond the densest, which a small cell can make too sharp for a large ligand. Any other, and NH3, is raised by the layer's spreading pressure times its van der Waals footprint, and if it's volatile by at most its binding. Any attraction in DFT's layers is left out, unless single atoms gather into islands. A gas with a calculated vapour pressure counts as volatile above 1e-4 Pa, a sharp switch that can itself start or stop the growth. Only this cycle's own layers lend their curves, so another cycle on this face may crowd the same fragment differently. A molecule that may lie on top of the layer takes almost no room, so one that evaporates slowly can pile up past a layer. A metal complex's saddle is raised as its reactants are, and any other by the mean of its two sides. There are no hydrogen bonds between unlike species, so NH3 and H2O are hindered too much. In 5678 of our rev-vdW-DF2 calculations of a fragment or a saddle in a layer of another, made after this rule was chosen, the mean rise was 0.52 eV, and 0.80 eV by this rule, whose mean error was 0.50 eV (77% of the rises' mean size). 40% of those layers were of O, CO, Cl or F, and 75% on pure metals. A full layer can jam, since a step's products need their whole size in it, which can give a false lack of growth. Growth can be very sensitive to those sizes: making one residue 7% smaller cut one cycle's a hundredfold, and giving fragments that differ only in H their own sizes, in place of one, moved some onsets by over 200 K, in several functionals alike. The model also assumes that H crowds only H, that bare metal atoms crowd only each other, that a co-reactant's own O, N, halogen, Si, B, Al or Zn species crowd only each other (but for O beside a halide or oxide precursor), and that all the rest crowd each other. In DFT's layers those groups do crowd each other. The assumption stands in for a real layer's defects and for reactions on top of it, so the groups' amounts can add up to more than a real face holds. One further run has a single group. Where a layer was calculated in two cells, and its lone fragment binds more strongly in the wider one than in the narrower, that gain is left out, as is any smaller repulsion."}, "checks_against_measurements": ["This model missed our pass mark against published processes (70% of each outcome right, and temperatures within 50 K, better than guessing their median and 75% in order). So did an earlier version, whose cases guided its changes. It ran at its own doses, on flat faces, and is fitted to no case, but wasn't built blind to any. Growth counted, self-limited or not, at any temperature that the paper tried, unless one foreign solid stayed favoured. The figures are rev-vdW-DF2's. Its new cases are too few for a pass. Of 6 processes that grew the metal, it grew it in 3, but all of those are just old cases with one more dose. In 6 that grew an oxide or a nitride, it grew no metal, but nothing else either. For 7 precursors, its temperatures of decomposition were a mean 219 K from the published ones (42% of the absolute temperature; +162 K with its sign), or 120 K (23%; +40 K) if their carbon can become graphite, against 85 K for guessing their median. Many of the published ones are only upper bounds, and one is disputed. On the old cases, which are no test of the changes, it grew the metal in 19 of the 24 that did (RPBE in 4, and rev-vdW-DF2 in 2 if every adsorbate crowds every other), and wrongly in 3 of the 11 that didn't. It was off by 78 K (16%; +58 K) in 18 lowest reported temperatures of growth, against 47 K for guessing, and by 267 K (50%; +255 K) in 8 of decomposition, or 126 K (24%; +37 K) with graphite, against 86 K. Temperatures outside 50 to 650 °C count as those ends, and without graphite 9 of the 15 precursors didn't decompose below 650 °C. Most of the processes that grew the metal burn the ligands of Ru, Rh or Ir, and none confirms the model's growth from a chloride, or of a silicide or an aluminide.", "Against the tabulated enthalpies of 26 whole reactions of 12 precursors (halides, carbonyls and RuO₄), for each molecule of precursor, the mean absolute error was 1.57 eV (47% of the mean size) in rev-vdW-DF2, 1.59 (47%) in r²SCAN+rVV10, 1.94 (57%) in optB88-vdW and 1.76 (52%) in RPBE. Every one was too far uphill in every method, so the methods' spread doesn't show this error. VASP repeated three of them in all but RPBE, and was a further 0.05 to 0.36 eV uphill (2% to 13% of the error). In rev-vdW-DF2, 93 differences between them of over 0.3 eV (5.1 on average) were 15% off, and 95% had the right sign. So rev-vdW-DF2 missed our pass mark (0.5 eV and 15%). For 3 that burn two precursors' ligands, the mean absolute error was 5.53 eV (8.9% of the mean size) in rev-vdW-DF2, 4.46 (7.1%) in r²SCAN+rVV10, 5.67 (9.1%) in optB88-vdW and 4.88 (7.8%) in RPBE. So rev-vdW-DF2 missed our pass mark (the same).", "Against 15 barriers of small molecules on Ru, Rh, Ir and NiAl, derived from measurements (three are those of functionals that match molecular beams, one of them RPBE), the mean absolute error was 0.41 eV (46% of the mean size) in rev-vdW-DF2, 0.50 (55%) in r²SCAN+rVV10, 0.35 (39%) in optB88-vdW and 0.16 (18%) in RPBE. On average rev-vdW-DF2 put the 7 from the gas 0.56 eV (77%) too low, the 5 splittings on the surface 0.29 eV (31%) too low and the 3 recombinations 0.28 eV (22%) too high. In rev-vdW-DF2, 29 differences between them of over 0.2 eV (0.87 on average) were 58% off, and 86% had the right sign. So rev-vdW-DF2 missed our pass mark (0.2 eV and 25%, with differences under 50% off and 85% right in sign). RPBE met it. Trends between faces are barely tested. No measured case had a halogen, a precursor or a large ligand, or was on Mo or a silicide.", "Against 9 binding energies of H, O and small molecules on Ru, Rh and Ir, derived from measurements, the mean absolute error was 0.33 eV (29% of the mean size) in rev-vdW-DF2, 0.49 (43%) in r²SCAN+rVV10, 0.33 (29%) in optB88-vdW and 0.29 (25%) in RPBE. In rev-vdW-DF2, all of them were too strong. RPBE's error is mostly that of NH₃ and two alkanes, which it binds too weakly or not at all. In rev-vdW-DF2, 7 differences between them of over 0.2 eV (0.61 on average) were 25% off, and 100% had the right sign. So rev-vdW-DF2 missed our pass mark (0.2 eV and 25%, with differences under 50% off and 85% right in sign). Trends between faces are barely tested. No measured case had a halogen, a precursor or a large ligand, or was on Mo or a compound."], "this_network": {"fragments": 58, "steps": {"with a saddle": 73, "with an estimated top": 2}, "layers": 11}, "how_steps_are_given": "Each functional's list is the reaction energy and the barrier (electronic, in eV), and log10 of the rate constant per second at 200, 300 and 400 °C. All are for the bare face, and count from reactants that lie apart, so crowding changes them. A rate is the constant times each reactant's coverage, and a landing's is for one site at its dose's pressure. The bonds and the prefactor are rev-vdW-DF2's, and the prefactor goes with the electronic barrier at 300 °C. The lists of fastest steps rank only scissions, chosen transfers and desorption, and not additions or most other reverse steps, which may be faster.", "cycle": {"simulation": "rev-vdW-DF2's at 200 °C", "outcome": "unlimited growth, off the film's composition, with solid C favoured", "its last cycle's balance for each Ni atom, to two figures, without traces but with side reactions, which an endless supply of gas can make huge": "Ni(EtCp)2(g) + 2 SiH4(g) → NiSi2(s) + cyclo[C(CHCH3)CHCHCHCH](g) + 0.98 cyclo[C(CCH2)CHCHCHCH](g) + 6 H2(g)", "doubt": "For its gases to leave at 200 °C, the model's crowding has to weaken their binding: cyclo[C(CCH2)CHCHCHCH]'s by at least 1.1 eV. On a real face they may stay, or react in another way.", "route": "One closed route along that cycle's net flows, for one unit of NiSi2. Others run beside it, so its net reaction needn't be the balance.", "net": {"reaction": "Ni(EtCp)2(g) + 2 SiH4(g) → NiSi2(s) + 2 cyclo[C(CHCH3)CHCHCHCH](g) + 5 H2(g)", "electronic energy, and free energy at 200, 300 and 400 °C with each gas at 1 bar, in eV": {"rev-vdW-DF2": [0.0, -2.73, -3.22, -3.71], "r²SCAN+rVV10": [0.63, -2.1, -2.58, -3.08], "optB88-vdW": [0.26, -2.47, -2.95, -3.45], "RPBE": [0.1, -2.63, -3.11, -3.61]}, "agreement": "The functionals agree on the sign at 300 °C, where they differ by up to 0.64 eV, or 22% of its mean size.", "by_other_methods": {"about": "Enthalpy at 298 K, partly from measurement. The gases and the solid's free atoms are in each method, in Gaussians, with rev-vdW-DF2's vibrations. The atoms condense by their elements' measured enthalpies of sublimation (CRC Handbook, 2000), and a compound forms from its elements in rev-vdW-DF2. It has no spin–orbit coupling, whose lowering of a heavy atom would put deposition further downhill. No rate or simulation uses it. Against the tabulated enthalpies of 12 reductions of gaseous halides and oxides by H₂, the mean absolute error was 0.46 eV (20% of the mean size) in ωB97M-V, 0.55 (23%) in ωB97M(2) and 0.35 (15%) in CCSD(T). So ωB97M-V missed our pass mark (0.5 eV and 15%). On the 26 reactions by which the slabs' methods were checked, the mean absolute error was 0.72 eV (21% of the mean size) in ωB97M-V, 0.85 (25%) in ωB97M(2) and 0.32 (9.4%) in CCSD(T). On the 3 that burn ligands, the mean absolute error was 1.68 eV (2.7% of the mean size) in ωB97M-V, 1.68 (2.7%) in ωB97M(2) and 0.32 (2.1%) in CCSD(T) (on the 1 that gave a value). No scored case had Rh or Ir. The double hybrid ωB97M(2) can break down on Ni and Co complexes: it gives 4.0 eV for Ni(CO)4 → Ni + 4 CO, over twice CCSD(T)'s 1.9. No scored case had Co.", "enthalpy_at_25_°C_eV": {"ωB97M-V": 0.21, "ωB97M(2)": 1.07}}}, "doses": [{"dose": "Ni(EtCp)2", "sum": "Ni(EtCp)2(g) + 2 Si* → NiSi2(s) + 2 cyclo[C(CHCH3)CHCHCHCH](g) + H2(g)", "steps": [{"step": "Ni(EtCp)2(g) → Ni(EtCp)2*", "rev-vdW-DF2": [-2.1, 0.0, 3.7, 3.7, 3.6], "r²SCAN+rVV10": [-2.01, 0.0, 3.7, 3.7, 3.6], "optB88-vdW": [-2.1, 0.0, 3.7, 3.7, 3.6], "RPBE": [-0.35, 0.0, 0.2, -0.3, -0.6]}, {"step": "Ni(EtCp)2* → Ni(cyclo[C(CHCH3)CHCHCHCH])(EtCp)* + H*", "rev-vdW-DF2": [-2.4, 0.61, 7.2, 8.1, 8.8], "r²SCAN+rVV10": [-2.62, 0.62, 7.2, 8.1, 8.8], "optB88-vdW": [-2.1, 0.68, 6.5, 7.6, 8.3], "RPBE": [-1.24, 0.57, 7.6, 8.5, 9.1], "bonds_at_the_saddle": "C–H 1.54 Å", "log10_prefactor": 13.5}, {"step": "Ni(cyclo[C(CHCH3)CHCHCHCH])(EtCp)* → Ni(EtCp)* + cyclo[C(CHCH3)CHCHCHCH]*", "rev-vdW-DF2": [-0.22, 7.1, 8.1, 8.8], "r²SCAN+rVV10": [-0.23, 0.54, 7.2, 8.2, 8.8], "optB88-vdW": [-0.23, 0.56, 7.0, 8.0, 8.7], "RPBE": [-0.38, 0.69, 5.6, 6.8, 7.7], "bonds_at_the_saddle": "Ni–C 2.34 Å", "log10_prefactor": 12.9}, {"step": "Ni(EtCp)* → Ni(cyclo[C(CHCH3)CHCHCHCH])* + H*", "rev-vdW-DF2": [-0.26, 0.24, 11.2, 11.5, 11.7], "r²SCAN+rVV10": [-0.21, 0.28, 10.7, 11.1, 11.4], "optB88-vdW": [-0.26, 0.27, 10.8, 11.2, 11.5], "RPBE": [-0.14, 0.32, 10.2, 10.7, 11.0], "bonds_at_the_saddle": "C–H 1.55 Å", "log10_prefactor": 13.5}, {"step": "Ni(cyclo[C(CHCH3)CHCHCHCH])* → Ni* + cyclo[C(CHCH3)CHCHCHCH]*", "rev-vdW-DF2": [0.54, 0.96, 3.2, 4.9, 6.2], "r²SCAN+rVV10": [0.65, 1.02, 2.5, 4.4, 5.7], "optB88-vdW": [0.52, 0.91, 3.7, 5.4, 6.6], "RPBE": [0.48, 0.91, 3.8, 5.4, 6.6], "bonds_at_the_saddle": "Ni–C 2.69 Å", "log10_prefactor": 13.4}, {"step": "cyclo[C(CHCH3)CHCHCHCH]* → cyclo[C(CHCH3)CHCHCHCH](g)", "times": "2", "rev-vdW-DF2": [2.7, 2.7, -9.8, -4.8, -1.4], "r²SCAN+rVV10": [2.99, 2.99, -12.9, -7.4, -3.6], "optB88-vdW": [2.57, 2.57, -8.4, -3.7, -0.4], "RPBE": [1.12, 1.12, 7.0, 9.0, 10.4], "log10_prefactor": 18.9}, {"step": "2 H* → H2*", "rev-vdW-DF2": [-0.04, 0.4, 9.3, 10.1, 10.7], "r²SCAN+rVV10": [-0.05, 0.37, 9.7, 10.4, 10.9], "optB88-vdW": [-0.09, 0.4, 9.4, 10.2, 10.7], "RPBE": [-0.01, 0.47, 8.7, 9.6, 10.2], "bonds_at_the_saddle": "H–H 1.59 Å", "log10_prefactor": 13.7}, {"step": "H2* → H2(g)", "rev-vdW-DF2": [0.58, 0.58, 9.0, 9.9, 10.6], "r²SCAN+rVV10": [0.73, 0.73, 7.4, 8.6, 9.5], "optB88-vdW": [0.52, 0.52, 9.7, 10.5, 11.1], "RPBE": [0.37, 0.37, 11.2, 11.7, 12.1], "log10_prefactor": 15.0}, {"step": "Ni* → Ni(s)", "reaction_energy_eV": {"rev-vdW-DF2": -0.06, "r²SCAN+rVV10": -0.2, "optB88-vdW": -0.02, "RPBE": 0.08}}, {"step": "1/2 Ni(s) + Si* → 1/2 NiSi2(s)", "times": "2", "reaction_energy_eV": {"rev-vdW-DF2": -0.05, "r²SCAN+rVV10": -0.16, "optB88-vdW": -0.03, "RPBE": 0.04}}]}, {"dose": "SiH4", "sum": "2 SiH4(g) → 4 H2(g) + 2 Si*", "steps": [{"step": "SiH4(g) → SiH4*", "times": "2", "rev-vdW-DF2": [-1.7, 0.0, 5.2, 5.1, 5.1], "r²SCAN+rVV10": [-2.01, 0.0, 5.2, 5.1, 5.1], "optB88-vdW": [-1.55, 0.0, 5.2, 5.1, 5.1], "RPBE": [-1.1, 0.0, 5.2, 5.1, 5.1]}, {"step": "SiH4* → SiH3* + H*", "times": "2", "rev-vdW-DF2": [-0.44, 0.1, 12.1, 12.2, 12.3], "r²SCAN+rVV10": [-0.53, 0.15, 11.6, 11.8, 12.0], "optB88-vdW": [-0.3, 0.09, 12.2, 12.3, 12.4], "RPBE": [-0.38, 0.02, 13.0, 13.0, 13.0], "bonds_at_the_saddle": "Si–H 2.10 Å", "log10_prefactor": 13.1}, {"step": "SiH3* → SiH2* + H*", "times": "2", "rev-vdW-DF2": [0.37, 0.37, 9.9, 10.5, 11.0], "r²SCAN+rVV10": [0.43, 0.43, 9.4, 10.1, 10.7], "optB88-vdW": [0.39, 0.41, 9.6, 10.3, 10.8], "RPBE": [0.35, 0.37, 9.9, 10.5, 11.0], "bonds_at_the_saddle": "Si–H 2.37 Å", "log10_prefactor": 13.8}, {"step": "SiH2* → SiH* + H*", "times": "2", "rev-vdW-DF2": [0.03, 0.34, 10.3, 10.8, 11.2], "r²SCAN+rVV10": [0.02, 0.41, 9.5, 10.2, 10.7], "optB88-vdW": [0.06, 0.37, 9.9, 10.5, 10.9], "RPBE": [-0.06, 0.3, 10.6, 11.1, 11.5], "bonds_at_the_saddle": "Si–H 2.30 Å", "log10_prefactor": 13.8}, {"step": "SiH* → Si* + H*", "times": "2", "rev-vdW-DF2": [-0.02, 0.22, 11.4, 11.7, 12.0], "r²SCAN+rVV10": [0.17, 0.29, 10.7, 11.1, 11.5], "optB88-vdW": [0.01, 0.29, 10.7, 11.2, 11.5], "RPBE": [-0.05, 0.37, 9.9, 10.5, 10.9], "bonds_at_the_saddle": "Si–H 1.91 Å", "log10_prefactor": 13.7}, {"step": "2 H* → H2*", "times": "4", "values": "as above"}, {"step": "H2* → H2(g)", "times": "4", "values": "as above"}]}]}, "competing_reactions": {"fastest_steps_of_each_reactant_and_ligand": {"Ni(EtCp)2*": [{"step": "Ni(EtCp)2* → Ni(cyclo[C(CHCH3)CHCHCHCH])(EtCp)* + H*", "values": "as above"}, {"step": "Ni(EtCp)2* → Ni(EtCp)* + (EtCp)*", "note": "Its top isn't a converged saddle, but is held where a learned potential's was.", "rev-vdW-DF2": [-2.55, 0.74, 5.6, 6.7, 7.5], "r²SCAN+rVV10": [-2.76, 0.74, 5.5, 6.6, 7.5], "optB88-vdW": [-2.36, 0.83, 4.7, 5.9, 6.8], "RPBE": [-1.74, 1.31, -0.5, 1.6, 3.2], "log10_prefactor": 13.2}, {"step": "Ni(EtCp)2* + H* → Ni(EtCp)* + EtCpH*", "note": "Its top isn't a converged saddle, but is held where a learned potential's was.", "rev-vdW-DF2": [-2.79, 3.0, 4.7, 5.9], "r²SCAN+rVV10": [-2.98, 0.92, 3.5, 5.1, 6.2], "optB88-vdW": [-2.66, 1.03, 2.3, 4.1, 5.4], "RPBE": [-1.97, 1.28, -0.3, 1.9, 3.5], "log10_prefactor": 13.2}, {"step": "Ni(EtCp)2* → Ni(EtCp)2(g)", "rev-vdW-DF2": [2.1, 2.1, -2.2, 1.6, 4.2], "r²SCAN+rVV10": [2.01, 2.01, -1.2, 2.4, 5.0], "optB88-vdW": [2.1, 2.1, -2.1, 1.6, 4.3], "RPBE": [0.35, 0.35, 13.0, 13.1, 13.1], "log10_prefactor": 20.1}], "SiH4*": [{"step": "SiH4* → SiH3* + H*", "values": "as above"}, {"step": "SiH4* → SiH4(g)", "rev-vdW-DF2": [1.7, 1.7, -2.0, 1.0, 3.2], "r²SCAN+rVV10": [2.01, 2.01, -5.3, -1.7, 0.8], "optB88-vdW": [1.55, 1.55, -0.4, 2.4, 4.3], "RPBE": [1.1, 1.1, 4.4, 6.3, 7.6], "log10_prefactor": 16.0}], "(EtCp)*": [{"step": "(EtCp)* → cyclo[C(CHCH3)CHCHCHCH]* + H*", "rev-vdW-DF2": [-0.07, 8.4, 9.2, 9.7], "r²SCAN+rVV10": [-0.08, 0.54, 8.5, 9.3, 9.8], "optB88-vdW": [0.04, 0.67, 7.2, 8.2, 8.9], "RPBE": [0.12, 0.76, 6.1, 7.3, 8.1], "bonds_at_the_saddle": "C–H 1.67 Å", "log10_prefactor": 14.0}]}, "the_precursor_alone": {"about": "One dose and purge of the precursor on the clean face at 400 °C, in rev-vdW-DF2's simulation.", "gases_given_off_less_taken_up_per_nm2": {"H2(g)": 210, "cyclo[C(CCH2)CHCHCHCH](g)": 140, "Ni(EtCp)2(g)": -71, "cyclo[C(CHCH3)CHCHCHCH](g)": 2.8, "C2H2(g)": 0.036, "CH3CCH(g)": 0.0056}, "left_on_each_nm2": {"Ni*": 3.9, "cyclo[C(C)CHCHCHCH]*": 2.5, "CHCC*": 0.48, "C2*": 0.24, "CHCHC*": 0.087}, "one_of_its_routes": "Ni(EtCp)2(g) → Ni(s) + 2 cyclo[C(CCH2)CHCHCHCH](g) + 3 H2(g)", "steps": [{"step": "Ni(EtCp)2(g) → Ni(EtCp)2*", "values": "as above"}, {"step": "Ni(EtCp)2* → Ni(cyclo[C(CHCH3)CHCHCHCH])(EtCp)* + H*", "values": "as above"}, {"step": "Ni(cyclo[C(CHCH3)CHCHCHCH])(EtCp)* → Ni(EtCp)* + cyclo[C(CHCH3)CHCHCHCH]*", "values": "as above"}, {"step": "Ni(EtCp)* → Ni(cyclo[C(CHCH3)CHCHCHCH])* + H*", "values": "as above"}, {"step": "Ni(cyclo[C(CHCH3)CHCHCHCH])* → Ni* + cyclo[C(CHCH3)CHCHCHCH]*", "values": "as above"}, {"step": "cyclo[C(CHCH3)CHCHCHCH]* → cyclo[C(CHCH2)CHCHCHCH]* + H*", "times": "2", "rev-vdW-DF2": [0.17, 0.73, 6.0, 7.1, 8.0], "r²SCAN+rVV10": [0.15, 0.69, 6.4, 7.5, 8.3], "optB88-vdW": [0.19, 0.78, 5.4, 6.7, 7.6], "RPBE": [0.21, 0.81, 5.1, 6.4, 7.4], "bonds_at_the_saddle": "C–H 1.63 Å", "log10_prefactor": 13.6}, {"step": "cyclo[C(CHCH2)CHCHCHCH]* → cyclo[C(CCH2)CHCHCHCH]* + H*", "times": "2", "rev-vdW-DF2": [0.89, 1.1, 2.6, 4.4, 5.7], "r²SCAN+rVV10": [0.88, 1.1, 2.6, 4.4, 5.7], "optB88-vdW": [1.02, 1.2, 1.5, 3.5, 4.9], "RPBE": [0.99, 1.29, 0.6, 2.7, 4.3], "bonds_at_the_saddle": "C–H 1.96 Å", "log10_prefactor": 14.0}, {"step": "cyclo[C(CCH2)CHCHCHCH]* → cyclo[C(CCH2)CHCHCHCH](g)", "times": "2", "rev-vdW-DF2": [3.0, 3.0, -12.3, -6.8, -3.0], "r²SCAN+rVV10": [3.34, 3.34, -15.9, -9.8, -5.6], "optB88-vdW": [2.8, 2.8, -10.2, -5.1, -1.6], "RPBE": [1.36, 1.36, 5.2, 7.6, 9.3], "log10_prefactor": 19.5}, {"step": "2 H* → H2*", "times": "3", "values": "as above"}, {"step": "H2* → H2(g)", "times": "3", "values": "as above"}, {"step": "Ni* → Ni(s)", "values": "as above"}]}, "by_thermodynamics": {"about": "Each reactant's most favourable overall reaction by itself or with the film, whatever its rate, among the calculated solids and this network's gases, by rev-vdW-DF2's free energy at 300 °C.", "Ni(EtCp)2": {"reaction": "12/7 Ni2Si(s) + Ni(EtCp)2(g) → 1/7 Ni31Si12(s) + 19/2 C(s) + 9/2 CH4(g)", "electronic energy, and free energy at 200, 300 and 400 °C with each gas at 1 bar, in eV": {"rev-vdW-DF2": [-5.95, -8.02, -8.39, -8.75], "r²SCAN+rVV10": [-5.75, -7.82, -8.19, -8.55], "optB88-vdW": [-6.09, -8.16, -8.53, -8.89], "RPBE": [-5.02, -7.09, -7.47, -7.82]}, "agreement": "The functionals agree on the sign at 300 °C, where they differ by up to 1.06 eV, or 13% of its mean size."}, "SiH4": {"reaction": "Ni2Si(s) + SiH4(g) → 2 NiSi(s) + 2 H2(g)", "electronic energy, and free energy at 200, 300 and 400 °C with each gas at 1 bar, in eV": {"rev-vdW-DF2": [-0.6, -1.09, -1.18, -1.27], "r²SCAN+rVV10": [-0.51, -1.0, -1.09, -1.19], "optB88-vdW": [-0.48, -1.06, -1.16], "RPBE": [-0.32, -0.81, -0.9, -0.99]}}}, "decomposition_in_the_gas": {"method": "Single points in Gaussian bases in our DFT code, on PBE0-D3(BJ) structures, for the single steps that a search with the learned potential OrbMol-v2 found likeliest. Saddles have transition-state theory's rates, and bonds that break without one a ceiling, from rejoining at every collision. The rates are for 10 Pa of the vapour in 100 Pa of N2, and are forward ones alone, so less is lost where the products rejoin. Surfaces, chains and routes of several steps aren't counted, and can be far faster. Against 5 measured rates of silanes' and aluminium alkyls' eliminations at high pressure, the rates were off by a mean factor of 18.1 in ωB97M-V, 19.8 in PBE0-D3(BJ) and 86.0 in r²SCAN-D4. As free-energy barriers, in ωB97M-V, 8 differences between them of over 0.2 eV (0.68 on average) were 29% off, and 100% had the right sign. So ωB97M-V missed our pass mark (tenfold, with differences under 50% off and 85% right in sign). No transition metal's rate was checked, nor the slowing at low pressure. These rates aren't in the simulation.", "Ni(EtCp)2": {"fastest_at_400_°C": "Ni(EtCp)2 → NiH(EtCp) + cyclo[C(CHCH3)CHCHCHCH]", "log10 of a ceiling on the calculated channels' forward rate per second at 200, 300 and 400 °C": {"ωB97M-V": [-12.8, -8.1, -4.6], "PBE0-D3(BJ)": [-11.4, -7.0, -3.7], "r²SCAN-D4": [-8.5, -4.0, -0.8], "ωB97M(2)": [-11.2, -6.0, -2.4]}}, "SiH4": {"fastest_at_400_°C": "SiH4 → SiH2 + H2", "doubts": ["This molecule is one of the check's. At 837 °C and high pressure, ωB97M-V's rate for single molecules is 7.4 times too slow."], "log10 of the calculated channels' forward rate per second at 200, 300 and 400 °C": {"ωB97M-V": [-13.9, -9.4, -6.3], "PBE0-D3(BJ)": [-14.8, -10.2, -6.9], "r²SCAN-D4": [-15.2, -10.5, -7.2], "ωB97M(2)": [-14.9, -10.2, -7.0], "CCSD(T)": [-14.4, -9.8, -6.7]}}}}, "simulated_growth": {"about": "Simulated every 25 °C. Growth is the metal's atoms a nm² in the last cycle, and counts from 0.15. It's unlimited, as in chemical vapour deposition, if it's over 30 or if a dose of the precursor by itself still deposits over a quarter as much after 200 to 1,900 s of it, on the shared steps, which lack any traps or routes that this cycle's add. That deposit may then still be changing, by tenfold or more. What one reactant deposits otherwise is named at about that share, and etching is a net loss of the metal. Such rates assume an endless supply of gas. Self-limited growth needn't be saturated, since the cycle may clear the residues that stop a reactant by itself. A window is where growth is self-limited, the metal's share of the deposit is within 9 at.% of the film's, the precursor doesn't go on depositing with its residues, and no foreign solid is named. One is named only if it's favoured at the end of every dose (in unlimited growth, of the precursor's), among the elements and the incomplete set of compounds, nearly all binary, that were calculated. The face also has to hold over one atom a nm² of each of its foreign elements, even if only in whole ligands, so a solid may be favoured within a window too. Of several, the one that gains most for each of its atoms is named, though another may be more stable. Wherever growth passed those tests as self-limited, up to five cycles were also run with the precursor's dose 100 times as long, and likewise with that of any co-reactant with Al or Zn. The precursor's part of a deposit is its metal, and that co-reactant's is all the rest. Unless that part was then under 4.5 atoms a nm², or under 7.5 times the usual growth, whole runs followed with the dose 10 and 100 times as long, and one that swings gives its mean. A rise from one length to the next is steep if each usual dose's length adds over 0.15 atoms a nm², and over a quarter of the usual growth. Growth doesn't count as self-limited where that part passes 45 atoms a nm² (80 for the precursor on a metal, with a co-reactant of Si or B, or with one of Al or Zn where the precursor alone deposits under 0.15) with or after a steep rise, even if it then levels off. Where the hundredfold dose gave under 45, but over 13.5 and over 22.5 times the usual growth, a dose 1,000 times as long was run too, which counts only if its own rise is steep. All those runs start from the clean face, which a longer dose can poison sooner, so a rise can be missed. The amounts are given up to 400 °C, and not for the further runs. All four functionals put every checked deposition from a halide, a carbonyl or RuO4 too far uphill, by about half of its enthalpy's mean size, so a lack of growth, or etching, may be false even where they agree.", "doubt": "Any metal from the precursor by itself grows at this compound face's rates, though it would soon cover the face, so such growth may be false. At 600 to 625 °C in rev-vdW-DF2 the deposit rises in step with the precursor's dose, though the precursor alone deposits almost nothing. That run has only the shared steps, and may crowd the precursor's own O, N or Si differently, so either result may be false. The precursor's carbon has no sink in the model's main runs, so any that stays shuts the face, and limits the growth by assumption. A lack of deposition by the precursor alone, or a window's upper end, is therefore no sign that it's stable. In the other limit, if its carbon can also become graphite with no barrier, which may be too easy, the precursor alone first goes on depositing at 225 °C in rev-vdW-DF2. Only bare C atoms and chains become graphite, so any other fragments can jam the face, and delay that by over 100 K. Growth counts as self-limited at 425 to 550 °C in rev-vdW-DF2, though it's unlimited at a lower temperature. Only thresholds tell the two apart, so it may still rise in step with the dose. Near or below the simulated amounts of Si*, DFT's layers rebuild the face or react, so their saturation is unsure, and a real face may go on reacting.", "rev-vdW-DF2": {"outcomes": {"50 to 175 °C": "no growth of Ni2Si, with solid C favoured", "200 to 250 °C": "unlimited growth, off the film's composition, with solid C favoured", "275 °C": "unlimited growth, off the film's composition, with solid C favoured; the precursor by itself deposits more if its residues can form Ni3C (which is unstable to its elements at 300 °C, and so stands for an impure film)", "300 to 400 °C": "unlimited growth, off the film's composition, with solid C favoured", "425 to 475 °C": "self-limited growth, off the film's composition, with solid C favoured", "500 °C": "self-limited growth, off the film's composition, with solid C favoured; a dose converts or removes nearly all of the main solid within reach, so the amounts may depend on that assumed depth", "525 to 550 °C": "self-limited growth, off the film's composition, with solid C favoured; a dose converts or removes nearly all of the main solid within reach, so the amounts may depend on that assumed depth; the precursor by itself deposits more if its residues can form Ni3C (which is unstable to its elements at 300 °C, and so stands for an impure film)", "575 °C": "growth, off the film's composition, with solid C favoured; a dose converts or removes nearly all of the main solid within reach, so the amounts may depend on that assumed depth; the deposit rises steeply with a longer dose of Ni(EtCp)2, to several layers; the precursor by itself deposits more if its residues can form Ni3C (which is unstable to its elements at 300 °C, and so stands for an impure film)", "600 to 625 °C": "growth, off the film's composition, with solid C favoured; a dose converts or removes nearly all of the main solid within reach, so the amounts may depend on that assumed depth; the deposit rises steeply with a longer dose of Ni(EtCp)2, to several layers", "650 °C": "unlimited growth, off the film's composition, with solid C favoured; a dose converts or removes nearly all of the main solid within reach, so the amounts may depend on that assumed depth"}, "°C": [100, 150, 200, 250, 300, 350, 400], "Ni in a cycle": [0, 0.044, 0.2, 0.3, 0.4, 2.0, 1.9], "Si in a cycle": [0.0079, 0.089, 0.41, 0.59, 0.8, 3.9, 3.8], "Ni from the precursor alone, with no sink for its carbon": [0, 0.02, 0.13, 0.64, 0.35, 1.6, 0.48], "Ni from the precursor alone, if its residues can form solids, and its carbon graphite, with no barrier": [0, 0.02, 0.13, 0.7, 0.17, 1.5, 8.3], "still_changing_in_the_last_cycle": "250 and 375 to 400 °C", "C left in broken ligands by its first dose": [17, 18, 16, 15, 14, 15, 17], "at_175_°C_where_the_cycles_give_no_growth": {"left_on_each_nm2": {"Si*": 16, "cyclo[C(CHCH2)CHCHCHCH]*": 2.3}, "most_limiting_step": "Ni(EtCp)2* → Ni(cyclo[C(CHCH3)CHCHCHCH])(EtCp)* + H*, in the dose and purge of Ni(EtCp)2. Its barrier on the bare face is 0.61 eV. Made ten times faster both ways, it raises the growth a few cycles later from 0.096 to 0.27, the most of 11 tried that pile up no residue. Over the last 20 of 200 more cycles the mean growth is 0.27 with that haste, and 0.095 without."}}, "r²SCAN+rVV10": {"outcomes": {"50 °C": "no growth of Ni2Si, with solid SiC favoured", "75 to 225 °C": "no growth of Ni2Si, with solid C favoured", "250 to 300 °C": "no growth of Ni2Si, with solid SiC favoured", "325 to 425 °C": "no growth of Ni2Si, with solid C favoured", "450 to 650 °C": "no growth of Ni2Si, with solid SiC favoured"}, "°C": [100, 150, 200, 250, 300, 350, 400], "Ni in a cycle": [0, 0, 0, 0, 0, 0, 0], "Si in a cycle": [0, 0, 0.0087, 0, 0, 0, 0], "Ni from the precursor alone, with no sink for its carbon": [0.0061, 0, 0, 0.021, 0, 0, 0], "Ni from the precursor alone, if its residues can form solids, and its carbon graphite, with no barrier": [0.0061, 0, 0, 0.024, 0, 0, 0], "still_changing_in_the_last_cycle": "250 °C", "C left in broken ligands by its first dose": [16, 16, 16, 16, 16, 18, 18], "at_400_°C_where_the_cycles_give_no_growth": {"left_on_each_nm2": {"Si*": 16, "cyclo[C(C)CHCHCHCH]*": 1.3, "CHCHC*": 1.3, "CHCC*": 1.3}}}, "optB88-vdW": {"outcomes": {"50 to 175 °C": "no growth of Ni2Si, with solid C favoured", "200 to 350 °C": "unlimited growth, off the film's composition, with solid C favoured", "375 to 525 °C": "unlimited growth, off the film's composition, with solid C favoured; a dose converts or removes nearly all of the main solid within reach, so the amounts may depend on that assumed depth", "550 to 625 °C": "unlimited growth, off the film's composition, with solid C favoured; a dose converts or removes nearly all of the main solid within reach, so the amounts may depend on that assumed depth; the precursor by itself deposits more if its residues can form Ni3C (which is unstable to its elements at 300 °C, and so stands for an impure film)", "650 °C": "unlimited growth, off the film's composition, with solid C favoured; the precursor by itself deposits more if its residues can form Ni3C (which is unstable to its elements at 300 °C, and so stands for an impure film)"}, "°C": [100, 150, 200, 250, 300, 350, 400], "Ni in a cycle": [0, 0.021, 0.19, 1.2, 1.2, 3.5, 38], "Si in a cycle": [0.0064, 0.042, 0.38, 2.4, 2.5, 7.1, 77], "Ni from the precursor alone, with no sink for its carbon": [0, 0, 0.13, 1.1, 4.0, 2.6, 26], "Ni from the precursor alone, if its residues can form solids, and its carbon graphite, with no barrier": [0, 0, 0.13, 1.1, 4.2, 3.0, 38], "still_changing_in_the_last_cycle": "275 to 300 and 400 °C", "C left in broken ligands by its first dose": [18, 18, 18, 16, 14, 14, 12], "at_175_°C_where_the_cycles_give_no_growth": {"left_on_each_nm2": {"Si*": 15, "cyclo[C(CHCH2)CHCHCHCH]*": 2.5}, "most_limiting_step": "cyclo[C(CHCH3)CHCHCHCH]* → cyclo[C(CHCH3)CHCHCHCH](g), in the dose and purge of Ni(EtCp)2. Its barrier on the bare face is 2.57 eV. Made ten times faster both ways, it raises the growth a few cycles later from 0.06 to 0.27, the most of 11 tried that pile up no residue. Over the last 20 of 200 more cycles the mean growth is 0.27 with that haste, and 0.06 without."}}, "RPBE": {"outcomes": {"50 to 650 °C": "no growth of Ni2Si"}, "°C": [100, 150, 200, 250, 300, 350, 400], "Ni in a cycle": [0, 0, 0, 0, 0, 0, 0], "Si in a cycle": [0, 0, 0, 0, 0, 0, 0], "Ni from the precursor alone, with no sink for its carbon": [0, 0, 0, 0, 0, 0, 0], "Ni from the precursor alone, if its residues can form solids, and its carbon graphite, with no barrier": [0, 0, 0, 0, 0, 0, 0], "C left in broken ligands by its first dose": [0, 0, 0, 0, 0, 0, 0], "at_400_°C_where_the_cycles_give_no_growth": {"left_on_each_nm2": {"Si*": 15}, "most_limiting_step": "Ni(EtCp)2* → Ni(cyclo[C(CHCH3)CHCHCHCH])(EtCp)* + H*, in the dose and purge of Ni(EtCp)2. Its barrier on the bare face is 0.57 eV. Made ten times faster both ways, it raises the growth a few cycles later from 0.00071 to 0.0071, the most of 10 tried that pile up no residue. Over the last 20 of 200 more cycles the mean growth is 0.0071 with that haste, and 0.00071 without."}}, "rev-vdW-DF2, if every adsorbate crowds every other": {"50 to 275 °C": "no growth of Ni2Si", "300 to 550 °C": "no growth of Ni2Si, with solid C favoured", "575 °C": "no growth of Ni2Si, with solid C favoured; the precursor by itself deposits more if its residues can form Ni3C (which is unstable to its elements at 300 °C, and so stands for an impure film)", "600 to 650 °C": "no growth of Ni2Si; the precursor by itself deposits more if its residues can form Ni3C (which is unstable to its elements at 300 °C, and so stands for an impure film)"}}, "one_simulated_cycle": {"about": "Cycle 100 of rev-vdW-DF2's simulation at 200 °C, on each nm². Only the largest amounts are given.", "doses": [{"dose": "Ni(EtCp)2", "gases_given_off_less_taken_up": {"H2(g)": 0.38, "Ni(EtCp)2(g)": -0.2, "cyclo[C(CHCH3)CHCHCHCH](g)": 0.2, "cyclo[C(CCH2)CHCHCHCH](g)": 0.16}, "left_after_its_purge": {"Si*": 15, "cyclo[C(CHCH2)CHCHCHCH]*": 2.1, "cyclo[C(C)CHCHCHCH]*": 0.21, "CHCC*": 0.059}, "change_in_solids": {"NiSi2(s)": 0.19}}, {"dose": "SiH4", "gases_given_off_less_taken_up": {"H2(g)": 0.83, "SiH4(g)": -0.41, "cyclo[C(CCH2)CHCHCHCH](g)": 0.039, "cyclo[C(CHCH3)CHCHCHCH](g)": 0.0079}, "left_after_its_purge": {"Si*": 16, "cyclo[C(CHCH2)CHCHCHCH]*": 2.1, "cyclo[C(C)CHCHCHCH]*": 0.21, "CHCC*": 0.059}, "change_in_solids": {}}]}, "simulated_window_up_to_400_°C": {"rev-vdW-DF2": "none", "r²SCAN+rVV10": "none", "optB88-vdW": "none", "RPBE": "none", "agreement": "No functional has one.", "rev-vdW-DF2, if every adsorbate crowds every other": "none"}}